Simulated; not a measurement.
{"formula": "La2Ni8RhAl", "space_group": "Cmmm", "property": "Bader charges", "method": {"name": "r²SCAN, with Bader's analysis of the density", "program": "our DFT code", "known_error": "In our tests on over 100 crystals, our DFT code's and VASP's mean charges of an element differed by 0.01 e in the median, and by about 0.3 e at most, in perchlorates, where our DFT code's match a calculation with all the electrons."}, "notes": ["Sites are numbered by element in the order of the structure's list, and are given only where an element's atoms differ by 0.05 e or more.", "A Bader charge is not an oxidation state: in a salt it's usually smaller, and in an alloy it also counts how the atoms share the space.", "Our own script averages the atoms' charges, and gives any maximum of the density on a bond between two like atoms of a non-metal or metalloid to those atoms.", "Electrons between the atoms, as in an electride, count as an atom's unless the density has a maximum there."], "caution": "The crystal's structure or ground state is in some doubt; see the notes after the results.", "structure": {"cell": {"a": 5.001, "b": 8.756, "c": 8.046}, "sites": [["La", "4k", 0, 0, 0.2339], ["Ni", "4e", 0.25, 0.25, 0], ["Ni", "4f", 0.25, 0.25, 0.5], ["Ni", "8n", 0, 0.3243, 0.2536], ["Rh", "2b", 0.5, 0, 0], ["Al", "2c", 0.5, 0, 0.5]], "relaxed_in": "r²SCAN", "starting_structure": "a calculated one, made by putting other elements into a structure from the Materials Project or the Crystallography Open Database and relaxing it with the learned potential PET-OMat"}, "values": {"mean_charges_e": {"La": 1.45, "Ni": -0.46, "Rh": -0.69, "Al": 1.5}, "charges_of_unlike_sites_e": {"Ni1": -0.25, "Ni2": -0.65, "Ni3": -0.48}, "mean_basin_volumes_Å3": {"La": 19.4, "Ni": 13.9, "Rh": 17.4, "Al": 8.8}}, "ground_state": {"method": "r²SCAN", "program": "our DFT code", "energy_above_hull_meV_per_atom": 51, "magnetic_order": "ferromagnetic"}, "notes_on_the_results": {"notes": ["The remaining notes are on the crystal's structure and ground state.", "DFT often gives a metal weak moments that the real one lacks, so this one's may not be real."]}, "run_times": {"this_property": ["Our DFT code, r²SCAN single point with Bader charges (12 atoms, 480 k-points, spin-polarised): 57 s on 16 vCPUs (AMD EPYC)."]}}